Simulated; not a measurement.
{"formula": "GdPS", "space_group": "Pnma", "property": "refractive index and optical absorption", "method": {"name": "r²SCAN by independent particles, moved to HSE06's gap, without excitons, local fields, phonons or spin–orbit coupling", "program": "dft", "known_error": "We have no test on magnets, and in our tests on 54 other crystals with direct gaps over 1.2 eV, it missed the refractive index measured below the gap by 3% on average."}, "notes": ["In a magnet one shift for all transitions is crude, and those within an ion's own shell, which colour many such crystals, are missing. r²SCAN misplaces the f levels of Gd, so the transitions from or to them are unreliable.", "The remaining notes are on the crystal's structure and ground state.", "r²SCAN can choose the wrong magnetic order, or give one to a crystal that really has none."], "caution": "Some of these results are doubtful; see the notes after them.", "structure": {"cell": {"a": 5.442, "b": 5.391, "c": 16.828}, "sites": [["Gd", "4c", 0.0133, 0.25, 0.1475], ["Gd", "4c", 0.4852, 0.25, 0.8621], ["P", "8d", 0.2011, 0.5408, 0.9971], ["S", "4c", 0.0096, 0.25, 0.317], ["S", "4c", 0.4865, 0.25, 0.6889]], "relaxed_in": "r²SCAN", "starting_structure": "a measured one from the Crystallography Open Database"}, "values": {"refractive_index_at_long_wavelengths": 3.19, "electronic_permittivity": 10.2, "refractive_index_at_589_nm": 3.59, "refractive_index_at_589_nm_by_polarisation": {"along a": 3.69, "along b": 3.83, "along c": 3.26}, "birefringence_at_long_wavelengths": 0.269, "birefringence_at_589_nm": 0.569, "abbe_number": null, "onset_of_direct_absorption_at_1_per_μm_eV": 1.5, "onset_above_band_gap_eV": 0.56, "onset_of_direct_absorption_at_10_per_μm_eV": 2.54, "direct_absorption_at_589_nm_per_μm": 6.6, "efficiency_of_an_ideal_solar_cell_0.5_μm_thick_by_direct_absorption_percent": 20.2}, "ground_state": {"method": "r²SCAN", "program": "dft", "energy_above_hull_meV_per_atom": 0, "magnetic_order": "antiferromagnetic"}, "notes_on_the_results": {"notes": ["Every transition is moved up by 0.41 eV, which makes the least direct gap 1.07 eV, as in HSE06. The band gap in HSE06 is 0.94 eV, and without phonons nothing is absorbed between the two.", "The transition across r²SCAN's least direct gap is weak: its Kane energy 2|p|²/m is 0.09 eV, as a mean over polarisations (0.00 along a, 0.26 along b and 0.00 along c). Several states lie at each end, and the Kane energy is summed over those at one end. The first transition at that point whose mean Kane energy is 1 eV or more lies 1.71 eV higher.", "Direct absorption that is under 1 per μm, but can still matter in a thick piece, begins at the least direct gap of 1.07 eV.", "Some polarisation reaches 1 per μm at 1.07 eV, but from 1.28 to 1.44 eV none does, and only at 1.90 eV do they all. By axis, it is first reached at 1.90 eV along a, 1.07 eV along b and 1.51 eV along c. In between, the strongest absorption falls back to 0.74 per μm, at 1.42 eV.", "Up to 8 eV, the mean ε₂, smoothed, has a peak of 12 at 5.1 eV.", "Light of 589 nm lies above the direct gap, so the index there is the real part of a complex one, which we haven't tested and which can change fast with the wavelength. The mean index rises by 0.2875 from 656 to 486 nm, for an Abbe number of 9.0, which doesn't count, since the crystal absorbs at or near those wavelengths.", "Sunlight (AM1.5G) offers 51.4 mA/cm² above the band gap of 0.94 eV, of which a film 500 nm thick on a mirror, with no reflection at its front, absorbs 34.1 by direct transitions. With only the radiative loss of a perfect absorber with that gap, a film's efficiency would be 20.2%.", "A weaker band lies below the main absorption, and the onset at 1 per μm may be either's.", "The onsets share the error of HSE06's gap. In our tests on 27 semiconductors to which it gave under 1 eV, HSE06 missed the measured gap by 0.2 eV on average.", "The remaining notes are on the crystal's structure and ground state.", "Learned potentials relaxed some other structures of this formula and put them higher, and DFT didn't calculate them, so one may still be lower.", "At its size, the gap in r²SCAN is typically 20 to 40% too narrow, by our tests, and can be under half the real one."]}, "run_times": {"this_property": ["HSE06 single point with band energies (48 atoms, 9 k-points, bands at 3 k-points, spin-polarised): 2.1 min on 32 vCPUs (AMD EPYC).", "PBEsol+U single point, 2 runs (48 atoms, 4 k-points, spin-polarised): 30 to 32 s each on 4 vCPUs (AMD EPYC).", "PBEsol+U search for the lowest filling of the orbitals (48 atoms, 4 k-points, spin-polarised, light settings): 2.5 min on 4 vCPUs (AMD EPYC).", "HSE06 single point with band energies (48 atoms, 9 k-points, bands at 3 k-points, spin-polarised): 30 min on 32 vCPUs (AMD EPYC).", "r²SCAN single point with independent-particle optics (48 atoms, 48 k-points, 379 empty bands, spin-polarised): 4.5 h on 32 vCPUs (AMD EPYC).", "r²SCAN single point with independent-particle optics (48 atoms, 48 k-points, 1 k-point for the optics, 259 empty bands, spin-polarised): 3.9 min on 16 vCPUs (AMD EPYC).", "Together these used 164 vCPU-hours."]}}